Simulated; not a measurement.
{"formula": "Ba2CaCuV2F14", "space_group": "C2/c", "property": "magnetic ground state among collinear orders", "method": {"name": "r²SCAN+U (U = 1 eV on V)", "program": "dft", "known_error": "On oxides and halides with a U in our tests, it told rightly whether a magnet has a net moment or is an antiferromagnet in 158 of 184, missed measured ordered moments by 0.3 μB on average, and gave an order to 10 of 11 that really have none. Its competing phases and elements may have used one too. Put on one zero, their energies agreed within 0.13 meV per atom in nine of ten, but about one magnetic run in fifty ended in another state."}, "notes": ["The moments are spins alone, and a site's is that within a sphere whose radius is about 0.4 of its atom's shortest bond.", "A label such as F2 counts that element's sites, in the structure's order."], "caution": "Some of these results are doubtful; see the notes after them.", "structure": {"cell": {"a": 13.809, "b": 5.368, "c": 14.812, "beta": 91.93}, "sites": [["Ba", "8f", 0.1893, 0.4332, 0.1225], ["Ca", "4e", 0, 0.9202, 0.25], ["Cu", "4a", 0, 0, 0], ["V", "8f", 0.1208, 0.4769, 0.3761], ["F", "8f", 0.0085, 0.4263, 0.6553], ["F", "8f", 0.0522, 0.0668, 0.1167], ["F", "8f", 0.0839, 0.2876, 0.4852], ["F", "8f", 0.1218, 0.205, 0.292], ["F", "8f", 0.1379, 0.2377, 0.9547], ["F", "8f", 0.1597, 0.2976, 0.7761], ["F", "8f", 0.2473, 0.0905, 0.5941]], "relaxed_in": "r²SCAN+U (U = 1 eV on V)", "starting_structure": "a calculated one from the Materials Project"}, "values": {"magnetic_order": "ferrimagnetic", "kind_of_order_is_decided_in_this_method": false, "net_moment_μB_per_formula_unit": 3.0, "magnetisation_T": 0.13, "site_moments_μB": {"Cu": -0.74, "V": 1.5, "F2": -0.05, "F3": -0.03}, "list_of_orders": [{"order": "the ground state's order (spins opposed in all of the Cu–V pairs at 3.60 Å, all at 3.77 Å, none of the V–V pairs at 4.92 Å and all of the Cu–V pairs at 5.49 Å)", "energy_meV_per_magnetic_atom": -18.1}, {"order": "spins opposed in all of the Cu–V pairs at 3.60 Å, all at 3.77 Å, none of the V–V pairs at 4.92 Å and none of the Cu–V pairs at 5.49 Å", "energy_meV_per_magnetic_atom": -18.0}, {"order": "spins opposed in all of the Cu–V pairs at 3.60 Å, all at 3.77 Å, all of the V–V pairs at 4.92 Å and all of the Cu–V pairs at 5.49 Å", "energy_meV_per_magnetic_atom": -18.0}, {"order": "parallel spins", "energy_meV_per_magnetic_atom": 0}]}, "ground_state": {"method": "r²SCAN+U", "program": "dft", "energy_above_hull_meV_per_atom": 0}, "notes_on_the_results": {"notes": ["By their coarse meshes of k-points, the list's energies can be several meV off.", "The magnetic order is undecided, since the lowest states are too close to rank with confidence. One of them has opposed spins and no net moment, and the values are for another. Spins are opposed in all of the Cu–V pairs at 3.59 Å and in all at 3.77 Å.", "This is the lowest state found from 22 collinear starts. The list's distances and energies, per Cu or V atom, are from rougher runs with fewer k-points, on the structure relaxed from parallel spins. With the two compared states relaxed and with the full k-points, this state lies 19.6 meV per Cu or V atom below parallel spins. The list leaves out further states, from −18.0 up.", "The electrons with a U may settle in several states, and this is the lowest that a search found in this cell.", "The crystal has moments on Cu, which has no U, and in our tests on such compounds the gap in r²SCAN+U was typically a third of HSE06's."]}}